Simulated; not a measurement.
{"formula": "ScPt2Sn", "space_group": "P6_3/mmc", "property": "relaxed structure and formation energy", "method": {"name": "r²SCAN", "program": "our DFT code", "known_error": "On alloys and other crystals with few anions or none in our tests, it missed measured formation enthalpies by 0.05 eV per atom and volumes by 1.5% on average. Its competing phases and elements may have used any of our builds. Put on one zero, their energies agreed within 0.13 meV per atom in nine of ten, but about one magnetic run in fifty ended in another state."}, "notes": ["A learned potential took the relaxation's first steps, and DFT finished it. No distortion of lower symmetry was looked for, except any that an order of spins or orbitals brings, so the crystal may be unstable against one.", "The values with spin–orbit coupling rest on a further run, with no atom moved. All the others leave it out. In our tests on six compounds, our DFT code and VASP differed by 0.01 eV per atom on average in the coupling's effect on the formation energy.", "The hull is built from a list of measured and predicted phases of these elements, in the same method. Most of those were relaxed by a learned potential and then loosely by DFT, which in a few left the potential's cell as it was.", "In our tests the cohesive energies of 22 transition metals missed by 0.4 eV per atom on average, and a compound carries its elements' errors in proportion.", "The states at the Fermi level are averaged over about 0.1 eV.", "The formation energy is relative to hcp Sc (ferromagnetic in r²SCAN, unlike the real metal; the moments lower that metal by about 40 meV per Sc atom), fcc Pt and grey Sn.", "r²SCAN puts grey tin, the reference for Sn, about 0.1 eV per atom too far below white tin, the metal (against the real difference in Mehl et al., arXiv:2010.07168). So a metal's formation energy can be about 0.1 eV too high for each Sn atom, as our fit to measured intermetallics also finds, with a wide scatter. That changes its energy above the hull only where elemental Sn is a competing phase."], "structure": {"cell": {"a": 4.446, "c": 8.712}, "sites": [["Sc", "2c", "1/3", "2/3", 0.25], ["Pt", "4f", "1/3", "2/3", 0.5906], ["Sn", "2a", 0, 0, 0]], "relaxed_in": "r²SCAN", "before_relaxation": {"source": "a calculated one from the Alexandria database", "space_group": "P6_3/mmc", "cell": {"a": 4.483, "c": 8.74}, "sites": [["Sc", "2c", "1/3", "2/3", 0.25], ["Pt", "4f", "1/3", "2/3", 0.5913], ["Sn", "2a", 0, 0, 0]]}}, "values": {"formation_energy_eV_per_atom": -1.012, "energy_above_hull_meV_per_atom": 16, "cohesive_energy_eV_per_atom": 5.67, "band_gap_eV": 0.0, "states_at_fermi_level_per_eV_per_atom": 0.4, "unenhanced_sommerfeld_coefficient_mJ_per_K2_per_mol_of_atoms": 0.94, "density_g_per_cm3": 12.33, "volume_Å3_per_atom": 18.64, "magnetic_order": "none", "formation_energy_with_spin_orbit_eV_per_atom": -0.985, "band_gap_with_spin_orbit_eV": 0.0, "states_at_fermi_level_with_spin_orbit_per_eV_per_atom": 0.38, "dimensions_of_bonding": 3, "is_polar": false, "nearest_neighbours_Å": {"Pt–Sn": 2.69, "Sc–Pt": 2.92}, "neighbours": {"Sc": "8 Pt (6 at 2.92 and 2 at 2.97 Å) and 6 Sn at 3.37 Å", "Pt": "3 Sn at 2.69 Å, 4 Pt (1 at 2.78 and 3 at 3.01 Å) and 4 Sc (3 at 2.92 and 1 at 2.97 Å)", "Sn": "6 Pt at 2.69 Å and 6 Sc at 3.37 Å"}, "lowest_mixture_of_other_formulas": [{"formula": "ScPtSn", "space_group": "F-43m", "share_of_atoms": 0.5, "formation_energy_eV_per_atom": -1.107, "structure_is_from": "OQMD"}, {"formula": "ScPt3", "space_group": "Pm-3m", "share_of_atoms": 0.333, "formation_energy_eV_per_atom": -1.119, "structure_is_from": "the Materials Project"}, {"formula": "PtSn", "space_group": "P6_3/mmc", "share_of_atoms": 0.167, "formation_energy_eV_per_atom": -0.607, "structure_is_from": "the Materials Project"}], "energy_above_that_mixture_meV_per_atom": 16}, "measured": ["Measured on ScSnPt2 (Fm-3m): volume 17.28 Å³/atom (diffraction)."], "notes_on_the_results": {"notes": ["The ScPtSn in the mixture lies 28 meV per atom below a measured form, which is in space group P-62c (COD 7222598).", "Another structure of this formula, one built by analogy with a form of ScPt₂Si, in space group Cmcm, lies 19 meV per atom above the crystal.", "The relaxed crystal is itself among the listed phases, one built by analogy with a form of YPt₂Sn.", "No lower state came from starting with parallel or opposed spins."]}, "run_times": {"relaxation_and_ground_state": ["The learned potential PET-MAD, first guess at the structure, which DFT may not use (8 atoms): 8 s on 4 vCPUs (Intel Xeon).", "Our DFT code, r²SCAN single point, 8 runs: from 5 s (8 atoms, 75 k-points, spin-polarised) to 19 s (16 atoms, 128 k-points, spin-polarised, light settings) on 4 vCPUs, summing to 94 s.", "Our DFT code, r²SCAN single point, 2 runs (16 atoms, 128 k-points, spin-polarised, light settings): 13 to 22 s each on 16 vCPUs (Intel Xeon).", "Our DFT code, r²SCAN relaxation (8 atoms, 405 k-points, 5 steps): 15 s on 4 vCPUs (AMD EPYC).", "Our DFT code, r²SCAN single point with band energies (8 atoms, 405 k-points, bands at 147 k-points): 26 s on 4 vCPUs (Intel Xeon).", "Our DFT code, r²SCAN single point with density of states (8 atoms, 196 k-points, 1,568-point k-mesh for the density of states): 16 s on 4 vCPUs (AMD EPYC).", "Our DFT code, r²SCAN+SOC single point with density of states (8 atoms, 196 k-points, 1,568-point k-mesh for the density of states): 17 s on 16 vCPUs (Intel Xeon).", "Together these used 24 vCPU-minutes."]}}